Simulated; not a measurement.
{"formula": "Tl4MoF7", "space_group": "C2/m", "property": "Bader charges", "method": {"name": "r²SCAN+U (U = 2.7 eV on Mo), with Bader's analysis of the density", "program": "our DFT code", "known_error": "In our tests on over 100 crystals, our DFT code's and VASP's mean charges of an element differed by 0.01 e in the median, and by about 0.3 e at most, in perchlorates, where our DFT code's match a calculation with all the electrons."}, "notes": ["A Bader charge is not an oxidation state: in a salt it's usually smaller, and in an alloy it also counts how the atoms share the space.", "Our own script averages the atoms' charges, and gives any maximum of the density on a bond between two like atoms of a non-metal or metalloid to those atoms.", "The values leave out spin–orbit coupling.", "The remaining notes are on the crystal's structure and ground state.", "The gap in r²SCAN+U may be too narrow, but a U on Mo or W can also open a gap in a crystal that is really a metal.", "r²SCAN+U can choose the wrong magnetic order, or give one to a crystal that really has none."], "values": {"mean_charges_e": {"Tl": 0.84, "Mo": 2.17, "F": -0.79}, "mean_basin_volumes_Å3": {"Tl": 30.9, "Mo": 12.9, "F": 15.7}}, "structure": {"cell": {"a": 12.715, "b": 4.171, "c": 10.876, "beta": 120.93}, "sites": [["Tl", "4i", 0.1865, 0, 0.7959], ["Tl", "4i", 0.4041, 0, 0.5962], ["Mo", "2a", 0, 0, 0], ["F", "2b", 0, 0.5, 0], ["F", "4i", 0.0543, 0, 0.2128], ["F", "4i", 0.1817, 0, 0.0546], ["F", "4i", 0.2065, 0, 0.5695]], "relaxed_in": "r²SCAN+U (U = 2.7 eV on Mo)", "starting_structure": "a calculated one from the Alexandria database"}, "ground_state": {"method": "r²SCAN+U", "program": "our DFT code", "energy_above_hull_meV_per_atom": 32, "magnetic_order": "antiferromagnetic"}, "run_times": {"this_property": ["Our DFT code, r²SCAN+U single point with Bader charges (24 atoms, 80 k-points, spin-polarised): 59 s on 16 vCPUs (Intel Xeon)."]}}